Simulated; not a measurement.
{"series": "Ions by the loss of Cl from MCl2(NEtMe), in the gas", "what_changes": "the central atom, M", "about": "These values are gathered from the members' own records, and the series may have further members that aren't given here. A pair of members is compared in the methods that have both. The methods disagree on it if two put it in opposite orders, each by more than any stated margin, and it's otherwise too close to tell if one is within that margin. Signs are counted likewise. A percentage is null where the mean size is within the margin. Agreement between methods doesn't show that they're right.", "quantities": [{"quantity": "the threshold at 0 K of dissociative attachment, with the electron on what is lost, in eV", "methods_and_checks": ["A threshold is the least energy that an electron has to bring for the parts at rest, with no barrier or resonance calculated, and a negative one means that the step gives out energy. Single points in PySCF, in a triple-zeta basis with diffuse functions (quadruple zeta for CCSD(T)), on ωB97X-D3(BJ) structures, with a shared spin–orbit shift and, unless the value is vertical, zero-point energy. A member may never have been made. Each ion has the lowest form that any start reached. Other isomers weren't searched for, and may lie lower. Thresholds of attachment aren't checked against measurements."], "members": [{"member": "e⁻ + ScCl2(NEtMe) → ScCl(NEtMe) + Cl⁻", "note": "ScCl(NEtMe) has 1 further Sc–C contact at a bonding distance (2.55 Å).", "ωB97M-V": 1.73, "PBE0-D3(BJ)": 1.74, "r²SCAN-D4": 1.75, "B2GP-PLYP-D3(BJ)": 1.9, "CCSD(T)": 1.9}, {"member": "e⁻ + YCl2(NEtMe) → YCl(NEtMe) + Cl⁻", "ωB97M-V": 1.84, "PBE0-D3(BJ)": 1.78, "r²SCAN-D4": 1.78, "B2GP-PLYP-D3(BJ)": 1.85, "CCSD(T)": 1.83}, {"member": "e⁻ + LaCl2(NEtMe) → LaCl(NEtMe) + Cl⁻", "note": "LaCl(NEtMe) has 1 further La–C contact at a bonding distance (3.04 Å).", "ωB97M-V": 1.94, "PBE0-D3(BJ)": 1.84, "r²SCAN-D4": 1.79, "B2GP-PLYP-D3(BJ)": 1.9, "CCSD(T)": 1.85}, {"member": "e⁻ + TiCl2(NEtMe) → TiCl(NEtMe) + Cl⁻", "note": "TiCl(NEtMe) has 1 further Ti–C contact at a bonding distance (2.61 Å).", "ωB97M-V": 1.22, "PBE0-D3(BJ)": 1.29, "r²SCAN-D4": 1.4, "B2GP-PLYP-D3(BJ)": 1.42, "CCSD(T)": 1.48}, {"member": "e⁻ + ZrCl2(NEtMe) → ZrCl(NEtMe) + Cl⁻", "note": "The methods disagree on the spin of ZrCl(NEtMe): the singlet is lower in ωB97M-V, by up to 0.02 eV. The relaxed ZrCl(NEtMe) is taken as the triplet in every method.", "ωB97M-V": 1.87, "PBE0-D3(BJ)": 1.82, "r²SCAN-D4": 1.81, "B2GP-PLYP-D3(BJ)": 1.95, "CCSD(T)": 1.93}, {"member": "e⁻ + HfCl2(NEtMe) → HfCl(NEtMe) + Cl⁻", "ωB97M-V": 1.55, "PBE0-D3(BJ)": 1.73, "r²SCAN-D4": 1.87, "B2GP-PLYP-D3(BJ)": 1.67, "CCSD(T)": 1.52}, {"member": "e⁻ + BCl2(NEtMe) → BCl(NEtMe) + Cl⁻", "ωB97M-V": 1.67, "PBE0-D3(BJ)": 1.55, "r²SCAN-D4": 1.43, "B2GP-PLYP-D3(BJ)": 1.58, "CCSD(T)": 1.61}, {"member": "e⁻ + AlCl2(NEtMe) → AlCl(NEtMe) + Cl⁻", "ωB97M-V": 1.62, "PBE0-D3(BJ)": 1.44, "r²SCAN-D4": 1.42, "B2GP-PLYP-D3(BJ)": 1.55, "CCSD(T)": 1.59}, {"member": "e⁻ + GaCl2(NEtMe) → GaCl(NEtMe) + Cl⁻", "ωB97M-V": 0.76, "PBE0-D3(BJ)": 0.76, "r²SCAN-D4": 0.7, "B2GP-PLYP-D3(BJ)": 0.82, "CCSD(T)": 0.86}, {"member": "e⁻ + InCl2(NEtMe) → InCl(NEtMe) + Cl⁻", "ωB97M-V": 0.16, "PBE0-D3(BJ)": 0.08, "r²SCAN-D4": 0.02, "B2GP-PLYP-D3(BJ)": 0.12, "CCSD(T)": 0.23}, {"member": "e⁻ + SiCl2(NEtMe) → SiCl(NEtMe) + Cl⁻", "ωB97M-V": -1.0, "PBE0-D3(BJ)": -0.67, "r²SCAN-D4": -0.6, "B2GP-PLYP-D3(BJ)": -0.83, "CCSD(T)": -0.91}, {"member": "e⁻ + GeCl2(NEtMe) → GeCl(NEtMe) + Cl⁻", "ωB97M-V": -1.64, "PBE0-D3(BJ)": -1.41, "r²SCAN-D4": -1.36, "B2GP-PLYP-D3(BJ)": -1.56, "CCSD(T)": -1.63}, {"member": "e⁻ + SnCl2(NEtMe) → SnCl(NEtMe) + Cl⁻", "ωB97M-V": -1.33, "PBE0-D3(BJ)": -1.2, "r²SCAN-D4": -1.11, "B2GP-PLYP-D3(BJ)": -1.38, "CCSD(T)": -1.42}, {"member": "e⁻ + PCl2(NEtMe) → PCl(NEtMe) + Cl⁻", "ωB97M-V": -0.02, "PBE0-D3(BJ)": -0.04, "r²SCAN-D4": -0.12, "B2GP-PLYP-D3(BJ)": -0.08, "CCSD(T)": -0.04}, {"member": "e⁻ + AsCl2(NEtMe) → AsCl(NEtMe) + Cl⁻", "ωB97M-V": -0.25, "PBE0-D3(BJ)": -0.19, "r²SCAN-D4": -0.24, "B2GP-PLYP-D3(BJ)": -0.21, "CCSD(T)": -0.2}, {"member": "e⁻ + SbCl2(NEtMe) → SbCl(NEtMe) + Cl⁻", "ωB97M-V": -0.09, "PBE0-D3(BJ)": -0.03, "r²SCAN-D4": -0.06, "B2GP-PLYP-D3(BJ)": -0.04, "CCSD(T)": -0.02}], "agreement": {"margin": 0.05, "all methods": {"on_each_member's_sign": {"agree": 13, "disagree": 0, "too_close_to_tell": 3}, "on_each_pair's_order": {"agree": 103, "disagree": 9, "too_close_to_tell": 8}}, "PBE0-D3(BJ) against ωB97M-V": {"on_each_member's_sign": {"agree": 14, "disagree": 0, "too_close_to_tell": 2}, "on_each_pair's_order": {"agree": 111, "disagree": 2, "too_close_to_tell": 7}, "mean_difference": 0.0288, "mean_absolute_difference_as_percent_of_the_mean_size": 9.0, "mean_absolute_difference_in_changes_between_members_as_percent_of_their_mean_size": 11.1}, "r²SCAN-D4 against ωB97M-V": {"on_each_member's_sign": {"agree": 14, "disagree": 0, "too_close_to_tell": 2}, "on_each_pair's_order": {"agree": 105, "disagree": 7, "too_close_to_tell": 8}, "mean_difference": 0.0281, "mean_absolute_difference_as_percent_of_the_mean_size": 13.2, "mean_absolute_difference_in_changes_between_members_as_percent_of_their_mean_size": 16.0}, "B2GP-PLYP-D3(BJ) against ωB97M-V": {"on_each_member's_sign": {"agree": 14, "disagree": 0, "too_close_to_tell": 2}, "on_each_pair's_order": {"agree": 110, "disagree": 2, "too_close_to_tell": 8}, "mean_difference": 0.0394, "mean_absolute_difference_as_percent_of_the_mean_size": 7.1, "mean_absolute_difference_in_changes_between_members_as_percent_of_their_mean_size": 7.7}, "CCSD(T) against ωB97M-V": {"on_each_member's_sign": {"agree": 14, "disagree": 0, "too_close_to_tell": 2}, "on_each_pair's_order": {"agree": 111, "disagree": 2, "too_close_to_tell": 7}, "mean_difference": 0.0344, "mean_absolute_difference_as_percent_of_the_mean_size": 6.5, "mean_absolute_difference_in_changes_between_members_as_percent_of_their_mean_size": 7.6}}}, {"quantity": "the threshold at 0 K of dissociative ionisation, in eV", "methods_and_checks": ["A threshold is the least energy that an electron has to bring for the parts at rest, with no barrier or resonance calculated, and a negative one means that the step gives out energy. Single points in PySCF, in a triple-zeta basis with diffuse functions (quadruple zeta for CCSD(T)), on ωB97X-D3(BJ) structures, with a shared spin–orbit shift and, unless the value is vertical, zero-point energy. A member may never have been made. Each ion has the lowest form that any start reached. Other isomers weren't searched for, and may lie lower. The check that follows covers only the members that are marked as within it. On 16 measured thresholds of dissociative ionisation (of halomethanes, three hydrides and three carbonyls), ωB97M-V is off by a mean of 0.25 eV (2.1%), which passes the limit of 3% that was set beforehand, as do its trends."], "members": [{"member": "e⁻ + ScCl2(NEtMe) → ScCl(NEtMe)⁺ + Cl + 2 e⁻", "ωB97M-V": 11.08, "PBE0-D3(BJ)": 11.0, "r²SCAN-D4": 11.02, "B2GP-PLYP-D3(BJ)": 11.07, "CCSD(T)": 11.12}, {"member": "e⁻ + YCl2(NEtMe) → YCl(NEtMe)⁺ (rearranged) + Cl + 2 e⁻", "note": "YCl(NEtMe)⁺ has 1 new Y–C contact at a bonding distance (2.72 Å). So this value isn't comparable with an intact ion's.", "ωB97M-V": 10.95, "PBE0-D3(BJ)": 10.86, "r²SCAN-D4": 10.88, "B2GP-PLYP-D3(BJ)": 10.92, "CCSD(T)": 10.95}, {"member": "e⁻ + LaCl2(NEtMe) → LaCl(NEtMe)⁺ + Cl + 2 e⁻", "ωB97M-V": 10.5, "PBE0-D3(BJ)": 10.43, "r²SCAN-D4": 10.44, "B2GP-PLYP-D3(BJ)": 10.47, "CCSD(T)": 10.44}, {"member": "e⁻ + TiCl2(NEtMe) → TiCl(NEtMe)⁺ + Cl + 2 e⁻", "ωB97M-V": 11.17, "PBE0-D3(BJ)": 11.12, "r²SCAN-D4": 11.2, "B2GP-PLYP-D3(BJ)": 11.16, "CCSD(T)": 11.23}, {"member": "e⁻ + ZrCl2(NEtMe) → ZrCl(NEtMe)⁺ (rearranged) + Cl + 2 e⁻", "note": "ZrCl(NEtMe)⁺ has 1 new Zr–C contact at a bonding distance (2.51 Å). So this value isn't comparable with an intact ion's.", "ωB97M-V": 11.25, "PBE0-D3(BJ)": 11.18, "r²SCAN-D4": 11.23, "B2GP-PLYP-D3(BJ)": 11.22, "CCSD(T)": 11.25}, {"member": "e⁻ + HfCl2(NEtMe) → HfCl(NEtMe)⁺ (rearranged) + Cl + 2 e⁻", "note": "HfCl(NEtMe)⁺ has 1 new Hf–C contact at a bonding distance (2.51 Å). So this value isn't comparable with an intact ion's.", "ωB97M-V": 11.38, "PBE0-D3(BJ)": 11.29, "r²SCAN-D4": 11.37, "B2GP-PLYP-D3(BJ)": 11.34, "CCSD(T)": 11.38}, {"member": "e⁻ + BCl2(NEtMe) → BCl(NEtMe)⁺ + Cl + 2 e⁻", "ωB97M-V": 11.37, "PBE0-D3(BJ)": 11.4, "r²SCAN-D4": 11.38, "B2GP-PLYP-D3(BJ)": 11.29, "CCSD(T)": 11.42}, {"member": "e⁻ + AlCl2(NEtMe) → AlCl(NEtMe)⁺ (rearranged) + Cl + 2 e⁻", "note": "AlCl(NEtMe)⁺ has 1 new Al–C contact at a bonding distance (2.26 Å). So this value isn't comparable with an intact ion's.", "ωB97M-V": 11.65, "PBE0-D3(BJ)": 11.59, "r²SCAN-D4": 11.66, "B2GP-PLYP-D3(BJ)": 11.66, "CCSD(T)": 11.73}, {"member": "e⁻ + GaCl2(NEtMe) → GaCl(NEtMe)⁺ + Cl + 2 e⁻", "note": "In ωB97M-V the form found of GaCl(NEtMe)⁺ lies 1.00 eV above GaCl and NEtMe⁺ (rearranged), so it's at best metastable, and a loose complex of those would be lower.", "ωB97M-V": 11.26, "PBE0-D3(BJ)": 11.21, "r²SCAN-D4": 11.27, "B2GP-PLYP-D3(BJ)": 11.24, "CCSD(T)": 11.32}, {"member": "e⁻ + InCl2(NEtMe) → InCl(NEtMe)⁺ (rearranged) + Cl + 2 e⁻", "note": "InCl(NEtMe)⁺ has 1 new Cl–N contact at a bonding distance (1.75 Å). So this value isn't comparable with an intact ion's. In ωB97M-V the form found of InCl(NEtMe)⁺ lies 1.32 eV above InCl and NEtMe⁺ (rearranged), so it's at best metastable, and a loose complex of those would be lower.", "ωB97M-V": 10.75, "PBE0-D3(BJ)": 10.66, "r²SCAN-D4": 10.86, "B2GP-PLYP-D3(BJ)": 10.58, "CCSD(T)": 10.7}, {"member": "e⁻ + SiCl2(NEtMe) → SiCl(NEtMe)⁺ + Cl + 2 e⁻", "ωB97M-V": 11.06, "PBE0-D3(BJ)": 11.08, "r²SCAN-D4": 11.08, "B2GP-PLYP-D3(BJ)": 11.0, "CCSD(T)": 11.08}, {"member": "e⁻ + GeCl2(NEtMe) → GeCl(NEtMe)⁺ + Cl + 2 e⁻", "ωB97M-V": 10.19, "PBE0-D3(BJ)": 10.26, "r²SCAN-D4": 10.33, "B2GP-PLYP-D3(BJ)": 10.27, "CCSD(T)": 10.33}, {"member": "e⁻ + SnCl2(NEtMe) → SnCl(NEtMe)⁺ + Cl + 2 e⁻", "ωB97M-V": 10.01, "PBE0-D3(BJ)": 9.96, "r²SCAN-D4": 10.07, "B2GP-PLYP-D3(BJ)": 9.94, "CCSD(T)": 10.02}, {"member": "e⁻ + PCl2(NEtMe) → PCl(NEtMe)⁺ + Cl + 2 e⁻", "ωB97M-V": 10.02, "PBE0-D3(BJ)": 10.08, "r²SCAN-D4": 10.03, "B2GP-PLYP-D3(BJ)": 9.89, "CCSD(T)": 9.94}, {"member": "e⁻ + AsCl2(NEtMe) → AsCl(NEtMe)⁺ + Cl + 2 e⁻", "ωB97M-V": 10.06, "PBE0-D3(BJ)": 10.05, "r²SCAN-D4": 10.0, "B2GP-PLYP-D3(BJ)": 9.92, "CCSD(T)": 9.96}, {"member": "e⁻ + SbCl2(NEtMe) → SbCl(NEtMe)⁺ + Cl + 2 e⁻", "ωB97M-V": 10.25, "PBE0-D3(BJ)": 10.17, "r²SCAN-D4": 10.14, "B2GP-PLYP-D3(BJ)": 10.07, "CCSD(T)": 10.13}], "agreement": {"margin": 0.05, "all methods": {"on_each_member's_sign": {"agree": 16, "disagree": 0}, "on_each_pair's_order": {"agree": 109, "disagree": 4, "too_close_to_tell": 7}}, "PBE0-D3(BJ) against ωB97M-V": {"on_each_member's_sign": {"agree": 16, "disagree": 0}, "on_each_pair's_order": {"agree": 112, "disagree": 1, "too_close_to_tell": 7}, "mean_difference": -0.0381, "mean_absolute_difference_as_percent_of_the_mean_size": 0.6, "mean_absolute_difference_in_changes_between_members_as_percent_of_their_mean_size": 9.3}, "r²SCAN-D4 against ωB97M-V": {"on_each_member's_sign": {"agree": 16, "disagree": 0}, "on_each_pair's_order": {"agree": 111, "disagree": 1, "too_close_to_tell": 8}, "mean_difference": 0.000625, "mean_absolute_difference_as_percent_of_the_mean_size": 0.5, "mean_absolute_difference_in_changes_between_members_as_percent_of_their_mean_size": 11.6}, "B2GP-PLYP-D3(BJ) against ωB97M-V": {"on_each_member's_sign": {"agree": 16, "disagree": 0}, "on_each_pair's_order": {"agree": 112, "disagree": 1, "too_close_to_tell": 7}, "mean_difference": -0.0569, "mean_absolute_difference_as_percent_of_the_mean_size": 0.6, "mean_absolute_difference_in_changes_between_members_as_percent_of_their_mean_size": 12.2}, "CCSD(T) against ωB97M-V": {"on_each_member's_sign": {"agree": 16, "disagree": 0}, "on_each_pair's_order": {"agree": 112, "disagree": 1, "too_close_to_tell": 7}, "mean_difference": 0.00313, "mean_absolute_difference_as_percent_of_the_mean_size": 0.5, "mean_absolute_difference_in_changes_between_members_as_percent_of_their_mean_size": 12.6}}}, {"quantity": "the threshold at 0 K of dissociative attachment, with the electron on what remains, in eV", "methods_and_checks": ["A threshold is the least energy that an electron has to bring for the parts at rest, with no barrier or resonance calculated, and a negative one means that the step gives out energy. Single points in PySCF, in a triple-zeta basis with diffuse functions (quadruple zeta for CCSD(T)), on ωB97X-D3(BJ) structures, with a shared spin–orbit shift and, unless the value is vertical, zero-point energy. A member may never have been made. Each ion has the lowest form that any start reached. Other isomers weren't searched for, and may lie lower. Thresholds of attachment aren't checked against measurements."], "members": [{"member": "e⁻ + ScCl2(NEtMe) → ScCl(NEtMe)⁻ (rearranged) + Cl", "note": "ScCl(NEtMe)⁻ has 1 stretched or broken Sc–C bond (4.12 Å). So this value isn't comparable with an intact ion's. In the reference determinant of CCSD(T), ScCl(NEtMe)⁻ is a mixture of spins (⟨S²⟩ is 0.50, against 0.00 for a pure singlet), which makes CCSD(T) less sure.", "ωB97M-V": 4.46, "PBE0-D3(BJ)": 4.54, "r²SCAN-D4": 4.53, "B2GP-PLYP-D3(BJ)": 4.52, "CCSD(T)": 4.39}, {"member": "e⁻ + YCl2(NEtMe) → YCl(NEtMe)⁻ + Cl", "ωB97M-V": 4.4, "PBE0-D3(BJ)": 4.42, "r²SCAN-D4": 4.56, "B2GP-PLYP-D3(BJ)": 4.37, "CCSD(T)": 4.17}, {"member": "e⁻ + LaCl2(NEtMe) → LaCl(NEtMe)⁻ + Cl", "ωB97M-V": 4.6, "PBE0-D3(BJ)": 4.56, "r²SCAN-D4": 4.51, "B2GP-PLYP-D3(BJ)": 4.53, "CCSD(T)": 4.27}, {"member": "e⁻ + TiCl2(NEtMe) → TiCl(NEtMe)⁻ (rearranged) + Cl", "note": "TiCl(NEtMe)⁻ has 1 stretched or broken Ti–C bond (3.41 Å). So this value isn't comparable with an intact ion's. In the reference determinant of CCSD(T), TiCl(NEtMe)⁻ is a mixture of spins (⟨S²⟩ is 1.22, against 0.75 for a pure doublet), which makes CCSD(T) and B2GP-PLYP-D3(BJ) less sure.", "ωB97M-V": 4.07, "PBE0-D3(BJ)": 4.26, "r²SCAN-D4": 4.4, "B2GP-PLYP-D3(BJ)": 4.42, "CCSD(T)": 4.23}, {"member": "e⁻ + ZrCl2(NEtMe) → ZrCl(NEtMe)⁻ + Cl", "ωB97M-V": 4.56, "PBE0-D3(BJ)": 4.66, "r²SCAN-D4": 4.69, "B2GP-PLYP-D3(BJ)": 4.66, "CCSD(T)": 4.48}, {"member": "e⁻ + HfCl2(NEtMe) → HfCl(NEtMe)⁻ + Cl", "ωB97M-V": 4.64, "PBE0-D3(BJ)": 4.69, "r²SCAN-D4": 4.87, "B2GP-PLYP-D3(BJ)": 4.67, "CCSD(T)": 4.55}, {"member": "e⁻ + BCl2(NEtMe) → BCl(NEtMe)⁻ + Cl", "ωB97M-V": 4.6, "PBE0-D3(BJ)": 4.69, "r²SCAN-D4": 4.66, "B2GP-PLYP-D3(BJ)": 4.64, "CCSD(T)": 4.51}, {"member": "e⁻ + AlCl2(NEtMe) → AlCl(NEtMe)⁻ + Cl", "ωB97M-V": 3.34, "PBE0-D3(BJ)": 3.31, "r²SCAN-D4": 3.44, "B2GP-PLYP-D3(BJ)": 3.39, "CCSD(T)": 3.32}, {"member": "e⁻ + GaCl2(NEtMe) → GaCl(NEtMe)⁻ + Cl", "ωB97M-V": 1.95, "PBE0-D3(BJ)": 2.02, "r²SCAN-D4": 2.03, "B2GP-PLYP-D3(BJ)": 2.04, "CCSD(T)": 2.01}, {"member": "e⁻ + InCl2(NEtMe) → InCl(NEtMe)⁻ + Cl", "ωB97M-V": 1.24, "PBE0-D3(BJ)": 1.22, "r²SCAN-D4": 1.21, "B2GP-PLYP-D3(BJ)": 1.14, "CCSD(T)": 1.15}, {"member": "e⁻ + SiCl2(NEtMe) → SiCl(NEtMe)⁻ + Cl", "ωB97M-V": 2.45, "PBE0-D3(BJ)": 2.51, "r²SCAN-D4": 2.59, "B2GP-PLYP-D3(BJ)": 2.5, "CCSD(T)": 2.42}, {"member": "e⁻ + GeCl2(NEtMe) → GeCl(NEtMe)⁻ + Cl", "ωB97M-V": 1.41, "PBE0-D3(BJ)": 1.53, "r²SCAN-D4": 1.6, "B2GP-PLYP-D3(BJ)": 1.47, "CCSD(T)": 1.39}, {"member": "e⁻ + SnCl2(NEtMe) → SnCl(NEtMe)⁻ + Cl", "ωB97M-V": 1.37, "PBE0-D3(BJ)": 1.44, "r²SCAN-D4": 1.54, "B2GP-PLYP-D3(BJ)": 1.33, "CCSD(T)": 1.26}, {"member": "e⁻ + PCl2(NEtMe) → PCl(NEtMe)⁻ + Cl", "ωB97M-V": 2.29, "PBE0-D3(BJ)": 2.35, "r²SCAN-D4": 2.35, "B2GP-PLYP-D3(BJ)": 2.25, "CCSD(T)": 2.19}, {"member": "e⁻ + AsCl2(NEtMe) → AsCl(NEtMe)⁻ + Cl", "ωB97M-V": 1.89, "PBE0-D3(BJ)": 2.0, "r²SCAN-D4": 2.01, "B2GP-PLYP-D3(BJ)": 1.92, "CCSD(T)": 1.84}, {"member": "e⁻ + SbCl2(NEtMe) → SbCl(NEtMe)⁻ + Cl", "ωB97M-V": 1.92, "PBE0-D3(BJ)": 2.02, "r²SCAN-D4": 2.08, "B2GP-PLYP-D3(BJ)": 1.97, "CCSD(T)": 1.91}], "agreement": {"margin": 0.05, "all methods": {"on_each_member's_sign": {"agree": 16, "disagree": 0}, "on_each_pair's_order": {"agree": 105, "disagree": 2, "too_close_to_tell": 13}}, "PBE0-D3(BJ) against ωB97M-V": {"on_each_member's_sign": {"agree": 16, "disagree": 0}, "on_each_pair's_order": {"agree": 109, "disagree": 0, "too_close_to_tell": 11}, "mean_difference": 0.0644, "mean_absolute_difference_as_percent_of_the_mean_size": 2.5, "mean_absolute_difference_in_changes_between_members_as_percent_of_their_mean_size": 4.3}, "r²SCAN-D4 against ωB97M-V": {"on_each_member's_sign": {"agree": 16, "disagree": 0}, "on_each_pair's_order": {"agree": 108, "disagree": 0, "too_close_to_tell": 12}, "mean_difference": 0.118, "mean_absolute_difference_as_percent_of_the_mean_size": 4.3, "mean_absolute_difference_in_changes_between_members_as_percent_of_their_mean_size": 7.0}, "B2GP-PLYP-D3(BJ) against ωB97M-V": {"on_each_member's_sign": {"agree": 16, "disagree": 0}, "on_each_pair's_order": {"agree": 109, "disagree": 0, "too_close_to_tell": 11}, "mean_difference": 0.0394, "mean_absolute_difference_as_percent_of_the_mean_size": 2.4, "mean_absolute_difference_in_changes_between_members_as_percent_of_their_mean_size": 6.4}, "CCSD(T) against ωB97M-V": {"on_each_member's_sign": {"agree": 16, "disagree": 0}, "on_each_pair's_order": {"agree": 109, "disagree": 2, "too_close_to_tell": 9}, "mean_difference": -0.0688, "mean_absolute_difference_as_percent_of_the_mean_size": 3.1, "mean_absolute_difference_in_changes_between_members_as_percent_of_their_mean_size": 7.4}}}]}